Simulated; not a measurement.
{"series": "Core levels after adsorption of SiMe3Cl on fluorinated crystalline oxides", "what_changes": "the oxide", "about": "These values are gathered from the members' own records, and the series may have further members that aren't given here. A pair of members is compared in the methods that have both. The methods disagree on it if two put it in opposite orders, each by more than any stated margin, and it's otherwise too close to tell if one is within that margin. Signs are counted likewise. A percentage is null where the mean size is within the margin. Agreement between methods doesn't show that they're right.", "quantities": [{"quantity": "Si 2p3/2 binding energy from the clean face's vacuum level, in eV", "methods_and_checks": ["Plane-wave PAW DFT in VASP 6.6.1, as the difference of total energies with and without a core hole, corrected on a surface for the hole's periodic images. Each functional takes the same structure, which r²SCAN+rVV10 in our DFT code relaxed, mostly from a learned potential's proposal. Each element's binding energies are tied to one measured line, so the functionals' agreement on their size shows little, and it's their changes between members that test them. The runs have a frozen core, and on our test molecules r²SCAN's 2p shifts of Al, Si, P and S were on average 6 to 7% larger than all-electron PySCF's, by up to 0.6 eV, and some metals' were off by as large a share or more. A small shift whose initial- and final-state parts nearly cancel can be off by a larger one. A member with unlike atoms of an element gives the sort that its note names. Unless the quantity names an element, that atom can be of another element from one member to the next, as the one that binds comes first. Outside metals each face has its own zero, its vacuum level, so a change of binding energy between faces includes that of their potentials, and spectra wouldn't show it as it stands. Members can differ in their site and coverage, and their own records have the known errors."], "members": [{"member": "fluorinated wurtzite ZnO(10-10), with 11.9 F per nm²", "note": "2p3/2 of Si in SiMe3Cl, bonded to 3 C and Cl; its sort is unchecked against measurements", "r²SCAN": 107.82, "HSE06": 107.97, "PBEsol": 107.65}, {"member": "fluorinated monoclinic HfO₂(-111), with 18.3 F per nm²", "note": "2p3/2 of Si in SiMe3Cl, bonded to 3 C and Cl; its sort is unchecked against measurements", "r²SCAN": 108.08, "HSE06": 108.19, "PBEsol": 107.96}], "agreement": {"margin": 0.1, "all methods": {"on_each_member's_sign": {"agree": 2, "disagree": 0}, "on_each_pair's_order": {"agree": 1, "disagree": 0}}, "HSE06 against r²SCAN": {"on_each_member's_sign": {"agree": 2, "disagree": 0}, "on_each_pair's_order": {"agree": 1, "disagree": 0}, "mean_difference": 0.13, "mean_absolute_difference_as_percent_of_the_mean_size": 0.1, "mean_absolute_difference_in_changes_between_members_as_percent_of_their_mean_size": 15.4}, "PBEsol against r²SCAN": {"on_each_member's_sign": {"agree": 2, "disagree": 0}, "on_each_pair's_order": {"agree": 1, "disagree": 0}, "mean_difference": -0.145, "mean_absolute_difference_as_percent_of_the_mean_size": 0.1, "mean_absolute_difference_in_changes_between_members_as_percent_of_their_mean_size": 19.2}}}, {"quantity": "shift from free SiMe3Cl's Si bonded to 3 C and Cl, in eV", "methods_and_checks": ["Plane-wave PAW DFT in VASP 6.6.1, as the difference of total energies with and without a core hole, corrected on a surface for the hole's periodic images. Each functional takes the same structure, which r²SCAN+rVV10 in our DFT code relaxed, mostly from a learned potential's proposal. Each element's binding energies are tied to one measured line, so the functionals' agreement on their size shows little, and it's their changes between members that test them. The runs have a frozen core, and on our test molecules r²SCAN's 2p shifts of Al, Si, P and S were on average 6 to 7% larger than all-electron PySCF's, by up to 0.6 eV, and some metals' were off by as large a share or more. A small shift whose initial- and final-state parts nearly cancel can be off by a larger one. A member with unlike atoms of an element gives the sort that its note names. Unless the quantity names an element, that atom can be of another element from one member to the next, as the one that binds comes first. Outside metals each face has its own zero, its vacuum level, so a change of binding energy between faces includes that of their potentials, and spectra wouldn't show it as it stands. Members can differ in their site and coverage, and their own records have the known errors."], "members": [{"member": "fluorinated wurtzite ZnO(10-10), with 11.9 F per nm²", "note": "2p3/2 of Si in SiMe3Cl, bonded to 3 C and Cl; counted from free SiMe3Cl's Si bonded to 3 C and Cl; its sort is unchecked against measurements", "r²SCAN": 0.91, "HSE06": 1.02, "PBEsol": 0.76}, {"member": "fluorinated monoclinic HfO₂(-111), with 18.3 F per nm²", "note": "2p3/2 of Si in SiMe3Cl, bonded to 3 C and Cl; counted from free SiMe3Cl's Si bonded to 3 C and Cl; its sort is unchecked against measurements", "r²SCAN": 1.17, "HSE06": 1.24, "PBEsol": 1.07}], "agreement": {"margin": 0.1, "all methods": {"on_each_member's_sign": {"agree": 2, "disagree": 0}, "on_each_pair's_order": {"agree": 1, "disagree": 0}}, "HSE06 against r²SCAN": {"on_each_member's_sign": {"agree": 2, "disagree": 0}, "on_each_pair's_order": {"agree": 1, "disagree": 0}, "mean_difference": 0.09, "mean_absolute_difference_as_percent_of_the_mean_size": 8.7, "mean_absolute_difference_in_changes_between_members_as_percent_of_their_mean_size": 15.4}, "PBEsol against r²SCAN": {"on_each_member's_sign": {"agree": 2, "disagree": 0}, "on_each_pair's_order": {"agree": 1, "disagree": 0}, "mean_difference": -0.125, "mean_absolute_difference_as_percent_of_the_mean_size": 12.0, "mean_absolute_difference_in_changes_between_members_as_percent_of_their_mean_size": 19.2}}}, {"quantity": "Cl 2p3/2 binding energy from the clean face's vacuum level, in eV", "methods_and_checks": ["Plane-wave PAW DFT in VASP 6.6.1, as the difference of total energies with and without a core hole, corrected on a surface for the hole's periodic images. Each functional takes the same structure, which r²SCAN+rVV10 in our DFT code relaxed, mostly from a learned potential's proposal. Each element's binding energies are tied to one measured line, so the functionals' agreement on their size shows little, and it's their changes between members that test them. The runs have a frozen core, and on our test molecules r²SCAN's 2p shifts of Al, Si, P and S were on average 6 to 7% larger than all-electron PySCF's, by up to 0.6 eV, and some metals' were off by as large a share or more. A small shift whose initial- and final-state parts nearly cancel can be off by a larger one. A member with unlike atoms of an element gives the sort that its note names. Unless the quantity names an element, that atom can be of another element from one member to the next, as the one that binds comes first. Outside metals each face has its own zero, its vacuum level, so a change of binding energy between faces includes that of their potentials, and spectra wouldn't show it as it stands. Members can differ in their site and coverage, and their own records have the known errors."], "members": [{"member": "fluorinated wurtzite ZnO(10-10), with 11.9 F per nm²", "note": "2p3/2 of Cl in SiMe3Cl, bonded to Si, and to Zn of the surface; its sort is unchecked against measurements", "r²SCAN": 206.7, "HSE06": 206.79, "PBEsol": 206.54}, {"member": "fluorinated monoclinic HfO₂(-111), with 18.3 F per nm²", "note": "2p3/2 of Cl in SiMe3Cl, bonded to Si, and to Hf of the surface; its sort is unchecked against measurements", "r²SCAN": 206.8, "HSE06": 206.86, "PBEsol": 206.66}], "agreement": {"margin": 0.1, "all methods": {"on_each_member's_sign": {"agree": 2, "disagree": 0}, "on_each_pair's_order": {"agree": 0, "disagree": 0, "too_close_to_tell": 1}}, "HSE06 against r²SCAN": {"on_each_member's_sign": {"agree": 2, "disagree": 0}, "on_each_pair's_order": {"agree": 0, "disagree": 0, "too_close_to_tell": 1}, "mean_difference": 0.075, "mean_absolute_difference_as_percent_of_the_mean_size": 0.0, "mean_absolute_difference_in_changes_between_members_as_percent_of_their_mean_size": 30.0}, "PBEsol against r²SCAN": {"on_each_member's_sign": {"agree": 2, "disagree": 0}, "on_each_pair's_order": {"agree": 0, "disagree": 0, "too_close_to_tell": 1}, "mean_difference": -0.15, "mean_absolute_difference_as_percent_of_the_mean_size": 0.1, "mean_absolute_difference_in_changes_between_members_as_percent_of_their_mean_size": 20.0}}}, {"quantity": "shift from free SiMe3Cl's Cl bonded to Si, in eV", "methods_and_checks": ["Plane-wave PAW DFT in VASP 6.6.1, as the difference of total energies with and without a core hole, corrected on a surface for the hole's periodic images. Each functional takes the same structure, which r²SCAN+rVV10 in our DFT code relaxed, mostly from a learned potential's proposal. Each element's binding energies are tied to one measured line, so the functionals' agreement on their size shows little, and it's their changes between members that test them. The runs have a frozen core, and on our test molecules r²SCAN's 2p shifts of Al, Si, P and S were on average 6 to 7% larger than all-electron PySCF's, by up to 0.6 eV, and some metals' were off by as large a share or more. A small shift whose initial- and final-state parts nearly cancel can be off by a larger one. A member with unlike atoms of an element gives the sort that its note names. Unless the quantity names an element, that atom can be of another element from one member to the next, as the one that binds comes first. Outside metals each face has its own zero, its vacuum level, so a change of binding energy between faces includes that of their potentials, and spectra wouldn't show it as it stands. Members can differ in their site and coverage, and their own records have the known errors."], "members": [{"member": "fluorinated wurtzite ZnO(10-10), with 11.9 F per nm²", "note": "2p3/2 of Cl in SiMe3Cl, bonded to Si, and to Zn of the surface; counted from free SiMe3Cl's Cl bonded to Si; its sort is unchecked against measurements", "r²SCAN": 1.38, "HSE06": 1.49, "PBEsol": 1.22}, {"member": "fluorinated monoclinic HfO₂(-111), with 18.3 F per nm²", "note": "2p3/2 of Cl in SiMe3Cl, bonded to Si, and to Hf of the surface; counted from free SiMe3Cl's Cl bonded to Si; its sort is unchecked against measurements", "r²SCAN": 1.48, "HSE06": 1.56, "PBEsol": 1.34}], "agreement": {"margin": 0.1, "all methods": {"on_each_member's_sign": {"agree": 2, "disagree": 0}, "on_each_pair's_order": {"agree": 0, "disagree": 0, "too_close_to_tell": 1}}, "HSE06 against r²SCAN": {"on_each_member's_sign": {"agree": 2, "disagree": 0}, "on_each_pair's_order": {"agree": 0, "disagree": 0, "too_close_to_tell": 1}, "mean_difference": 0.095, "mean_absolute_difference_as_percent_of_the_mean_size": 6.6, "mean_absolute_difference_in_changes_between_members_as_percent_of_their_mean_size": 30.0}, "PBEsol against r²SCAN": {"on_each_member's_sign": {"agree": 2, "disagree": 0}, "on_each_pair's_order": {"agree": 0, "disagree": 0, "too_close_to_tell": 1}, "mean_difference": -0.15, "mean_absolute_difference_as_percent_of_the_mean_size": 10.5, "mean_absolute_difference_in_changes_between_members_as_percent_of_their_mean_size": 20.0}}}, {"quantity": "C 1s binding energy from the clean face's vacuum level, in eV", "methods_and_checks": ["Plane-wave PAW DFT in VASP 6.6.1, as the difference of total energies with and without a core hole, corrected on a surface for the hole's periodic images. Each functional takes the same structure, which r²SCAN+rVV10 in our DFT code relaxed, mostly from a learned potential's proposal. Each element's binding energies are tied to one measured line, so the functionals' agreement on their size shows little, and it's their changes between members that test them. The runs have a frozen core, and on our test molecules r²SCAN's 2p shifts of Al, Si, P and S were on average 6 to 7% larger than all-electron PySCF's, by up to 0.6 eV, and some metals' were off by as large a share or more. A small shift whose initial- and final-state parts nearly cancel can be off by a larger one. A member with unlike atoms of an element gives the sort that its note names. Unless the quantity names an element, that atom can be of another element from one member to the next, as the one that binds comes first. Outside metals each face has its own zero, its vacuum level, so a change of binding energy between faces includes that of their potentials, and spectra wouldn't show it as it stands. Members can differ in their site and coverage, and their own records have the known errors."], "members": [{"member": "fluorinated wurtzite ZnO(10-10), with 11.9 F per nm²", "note": "1s of C in SiMe3Cl, bonded to 3 H and Si; its sort is unchecked against measurements", "r²SCAN": 290.71, "HSE06": 290.84, "PBEsol": 290.63}, {"member": "fluorinated monoclinic HfO₂(-111), with 18.3 F per nm²", "note": "1s of C in SiMe3Cl, bonded to 3 H and Si; its sort is unchecked against measurements", "r²SCAN": 290.97, "HSE06": 291.05, "PBEsol": 290.93}], "agreement": {"margin": 0.1, "all methods": {"on_each_member's_sign": {"agree": 2, "disagree": 0}, "on_each_pair's_order": {"agree": 1, "disagree": 0}}, "HSE06 against r²SCAN": {"on_each_member's_sign": {"agree": 2, "disagree": 0}, "on_each_pair's_order": {"agree": 1, "disagree": 0}, "mean_difference": 0.105, "mean_absolute_difference_as_percent_of_the_mean_size": 0.0, "mean_absolute_difference_in_changes_between_members_as_percent_of_their_mean_size": 19.2}, "PBEsol against r²SCAN": {"on_each_member's_sign": {"agree": 2, "disagree": 0}, "on_each_pair's_order": {"agree": 1, "disagree": 0}, "mean_difference": -0.06, "mean_absolute_difference_as_percent_of_the_mean_size": 0.0, "mean_absolute_difference_in_changes_between_members_as_percent_of_their_mean_size": 15.4}}}, {"quantity": "shift from free SiMe3Cl's C bonded to 3 H and Si, in eV", "methods_and_checks": ["Plane-wave PAW DFT in VASP 6.6.1, as the difference of total energies with and without a core hole, corrected on a surface for the hole's periodic images. Each functional takes the same structure, which r²SCAN+rVV10 in our DFT code relaxed, mostly from a learned potential's proposal. Each element's binding energies are tied to one measured line, so the functionals' agreement on their size shows little, and it's their changes between members that test them. The runs have a frozen core, and on our test molecules r²SCAN's 2p shifts of Al, Si, P and S were on average 6 to 7% larger than all-electron PySCF's, by up to 0.6 eV, and some metals' were off by as large a share or more. A small shift whose initial- and final-state parts nearly cancel can be off by a larger one. A member with unlike atoms of an element gives the sort that its note names. Unless the quantity names an element, that atom can be of another element from one member to the next, as the one that binds comes first. Outside metals each face has its own zero, its vacuum level, so a change of binding energy between faces includes that of their potentials, and spectra wouldn't show it as it stands. Members can differ in their site and coverage, and their own records have the known errors."], "members": [{"member": "fluorinated wurtzite ZnO(10-10), with 11.9 F per nm²", "note": "1s of C in SiMe3Cl, bonded to 3 H and Si; counted from free SiMe3Cl's C bonded to 3 H and Si; its sort is unchecked against measurements", "r²SCAN": 0.56, "HSE06": 0.67, "PBEsol": 0.43}, {"member": "fluorinated monoclinic HfO₂(-111), with 18.3 F per nm²", "note": "1s of C in SiMe3Cl, bonded to 3 H and Si; counted from free SiMe3Cl's C bonded to 3 H and Si; its sort is unchecked against measurements", "r²SCAN": 0.82, "HSE06": 0.88, "PBEsol": 0.74}], "agreement": {"margin": 0.1, "all methods": {"on_each_member's_sign": {"agree": 2, "disagree": 0}, "on_each_pair's_order": {"agree": 1, "disagree": 0}}, "HSE06 against r²SCAN": {"on_each_member's_sign": {"agree": 2, "disagree": 0}, "on_each_pair's_order": {"agree": 1, "disagree": 0}, "mean_difference": 0.085, "mean_absolute_difference_as_percent_of_the_mean_size": 12.3, "mean_absolute_difference_in_changes_between_members_as_percent_of_their_mean_size": 19.2}, "PBEsol against r²SCAN": {"on_each_member's_sign": {"agree": 2, "disagree": 0}, "on_each_pair's_order": {"agree": 1, "disagree": 0}, "mean_difference": -0.105, "mean_absolute_difference_as_percent_of_the_mean_size": 15.2, "mean_absolute_difference_in_changes_between_members_as_percent_of_their_mean_size": 19.2}}}, {"quantity": "shift from the substrate's own line, of a surface atom that the species has changed, in eV", "methods_and_checks": ["Plane-wave PAW DFT in VASP 6.6.1, as the difference of total energies with and without a core hole, corrected on a surface for the hole's periodic images. Each functional takes the same structure, which r²SCAN+rVV10 in our DFT code relaxed, mostly from a learned potential's proposal. Each element's binding energies are tied to one measured line, so the functionals' agreement on their size shows little, and it's their changes between members that test them. The runs have a frozen core, and on our test molecules r²SCAN's 2p shifts of Al, Si, P and S were on average 6 to 7% larger than all-electron PySCF's, by up to 0.6 eV, and some metals' were off by as large a share or more. A small shift whose initial- and final-state parts nearly cancel can be off by a larger one. A member with unlike atoms of an element gives the sort that its note names. Unless the quantity names an element, that atom can be of another element from one member to the next, as the one that binds comes first. Outside metals each face has its own zero, its vacuum level, so a change of binding energy between faces includes that of their potentials, and spectra wouldn't show it as it stands. Members can differ in their site and coverage, and their own records have the known errors."], "members": [{"member": "fluorinated wurtzite ZnO(10-10), with 11.9 F per nm²", "note": "2p3/2 of surface Zn bonded to O and 2 F, and to Cl of the species; its sort is unchecked against measurements", "r²SCAN": 0.79, "HSE06": 0.81, "PBEsol": 0.76}, {"member": "fluorinated monoclinic HfO₂(-111), with 18.3 F per nm²", "note": "4f7/2 of surface Hf bonded to 3 O and 3 F, and to Cl of the species; its sort is unchecked against measurements", "r²SCAN": 0.86, "HSE06": 0.89, "PBEsol": 0.8}], "agreement": {"margin": 0.1, "all methods": {"on_each_member's_sign": {"agree": 2, "disagree": 0}, "on_each_pair's_order": {"agree": 0, "disagree": 0, "too_close_to_tell": 1}}, "HSE06 against r²SCAN": {"on_each_member's_sign": {"agree": 2, "disagree": 0}, "on_each_pair's_order": {"agree": 0, "disagree": 0, "too_close_to_tell": 1}, "mean_difference": 0.025, "mean_absolute_difference_as_percent_of_the_mean_size": 3.0, "mean_absolute_difference_in_changes_between_members_as_percent_of_their_mean_size": null}, "PBEsol against r²SCAN": {"on_each_member's_sign": {"agree": 2, "disagree": 0}, "on_each_pair's_order": {"agree": 0, "disagree": 0, "too_close_to_tell": 1}, "mean_difference": -0.045, "mean_absolute_difference_as_percent_of_the_mean_size": 5.5, "mean_absolute_difference_in_changes_between_members_as_percent_of_their_mean_size": null}}}]}